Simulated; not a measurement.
{"step": "MeCpH* → (MeCp)* + H*", "abbreviations": {"MeCpH": "1-methylcyclopentadiene, C6H8", "MeCp": "methylcyclopentadienyl, C6H7"}, "face": "Ir(100)", "about": "Part of a network of reactions for the thermal atomic layer deposition of Ir on itself. The slab was cut from the crystal at rev-vdW-DF2's lattice (a = 3.859 Å), and is 7.7 Å thick, with its lowest 60% of atoms held. In rev-vdW-DF2 its surface energy is 22% above that of the lowest face that was tried, (111). In rev-vdW-DF2's tests of this slab with Cl, CO and an adatom, a finer k-mesh than the energies' moved an energy of adsorption by up to 0.009 eV (0.5%), a wider cell (where the site was the same) by 0.02 eV (0.9%), and more held layers by 0.06 eV (3.3%), where the percentages are of those energies' mean size. This face is as it was cut. A real clean Ir(100) takes on a denser, nearly hexagonal top layer, which many adsorbates undo, and which wasn't calculated.", "method": "Plane-wave PAW DFT in our DFT code. rev-vdW-DF2 made the structures and vibrations, from starts that learned potentials proposed, and r²SCAN+rVV10, optB88-vdW and RPBE are single points on those structures. optB88-vdW is close kin to rev-vdW-DF2, so their agreement shows little, and RPBE has no dispersion, so it binds large fragments too weakly. A star marks what is adsorbed. Each fragment is alone in its cell on a clean face, where a film that grows is crowded and rough. Energies are electronic, with no zero-point energy unless they say so. The slab is Ir80, with its lowest 48 atoms held, in a cell of 1.19 nm² by 25 Å, with a dipole correction. Its k-mesh is 2×2 shifted for structures and 3×3 shifted for energies, which are extrapolated from a Gaussian smearing of 0.2 eV. Each energy had a search for lower electronic states. rev-vdW-DF2's also tested for a magnet, and the other methods have spin only where it found one. Wavenumbers are with the slab held still, so by the reduced mass the stretch of a bond to one of its atoms is too low, by up to about half where that atom is much the lighter. Reactants and products are each at their lowest found, and apart, from runs that aren't among those timed here. Free molecules and solids were relaxed in rev-vdW-DF2 too, in cells and meshes of their own, and each method has one cutoff for them and the slab. Atoms count as bonded within 1.22 times the sum of their covalent radii plus 0.1 Å, and hollows of different stacking aren't told apart.", "search": "The learned potential PET-MAD began 18 scans and 40 guesses with the bonds half made, and refined the lowest, which it also tried at 24 other places. Another learned potential climbed from 32 copies of the lowest tops. DFT tried 3 of the lowest paths, and a lower one may exist. Moves between sites and conformers are taken to be faster than the step. One calculator jumped between all these structures, which is the likely cause of any warning on its trajectory's energy.", "known_errors": ["Against 15 barriers of small molecules on Ru, Rh, Ir and NiAl, derived from measurements (three are those of functionals that match molecular beams, one of them RPBE), the mean absolute error was 0.41 eV (46% of the mean size) in rev-vdW-DF2, 0.50 (55%) in r²SCAN+rVV10, 0.35 (39%) in optB88-vdW and 0.16 (18%) in RPBE. On average rev-vdW-DF2 put the 7 from the gas 0.56 eV (77%) too low, the 5 splittings on the surface 0.29 eV (31%) too low and the 3 recombinations 0.28 eV (22%) too high. In rev-vdW-DF2, 29 differences between them of over 0.2 eV (0.87 on average) were 58% off, and 86% had the right sign. So rev-vdW-DF2 missed our pass mark (0.2 eV and 25%, with differences under 50% off and 85% right in sign). RPBE met it. Trends between faces are barely tested. No measured case had a halogen, a precursor or a large ligand, or was on Mo or a silicide.", "A random 162 steps were searched again on PET-MAD alone, about three times as hard and from another seed. In rev-vdW-DF2 its top was over 0.1 eV lower (about 14% of a typical barrier) in 24, and that much higher in 11. Only 10 of the lower ones were converged saddles that lead to the products, and those were at most 0.5 eV lower.", "As a test of the program alone, VASP made r²SCAN+rVV10 single points on the same structures for 1099 steps of smaller fragments without spin. Its barriers differed from our DFT code's by a mean 0.004 eV (0.6% of their mean size), and by at most 0.03."], "outcome": "The top is a saddle that was converged on DFT's forces, with a negative curvature along its mode. DFT relaxations from its two sides gave the structures before and after it. Those could stop at 0.05 eV/Å, so either may be a shelf and no true minimum.", "top_above_the_reactants_eV": {"rev-vdW-DF2": 0.33, "r²SCAN+rVV10": 0.27, "optB88-vdW": 0.39, "RPBE": 0.36, "range": "0.12 eV, 36% of their mean size (0.12 eV without RPBE)"}, "top_above_the_free_molecule_eV": {"rev-vdW-DF2": -2.76, "r²SCAN+rVV10": -3.23, "optB88-vdW": -2.57, "RPBE": -1.03, "range": "2.20 eV, 92% of their mean size (0.66 eV without RPBE)", "signs": "agree"}, "reaction_energy_eV": {"rev-vdW-DF2": -0.72, "r²SCAN+rVV10": -0.86, "optB88-vdW": -0.66, "RPBE": -0.66, "range": "0.20 eV, 28% of their mean size (0.20 eV without RPBE)", "signs": "agree"}, "rates": {"about": "By transition-state theory, at kT/h over the highest in free energy of the top and the two sides, with no tunnelling, diffusion or count of equivalent paths. Where two fragments meet, a constant is per site, and is to be multiplied by both coverages. The adsorbate's atoms vibrate harmonically on a rigid slab, with imaginary modes and those under 50 cm⁻¹ raised to that, which understates the entropy of what is loosely bound.", "°C": [200, 300, 400], "forward": {"rev-vdW-DF2_zero_point_change_to_the_top_eV": -0.13, "rev-vdW-DF2_prefactor_over_the_top_at_300_°C_per_s": "2.1e+13", "log10_rate_constant_per_s": {"rev-vdW-DF2": [11.1, 11.6, 11.9], "r²SCAN+rVV10": [11.7, 12.1, 12.3], "optB88-vdW": [10.4, 11.0, 11.4], "RPBE": [10.7, 11.3, 11.6], "range": [1.3, 1.1, 0.9], "range_without_RPBE": [1.3, 1.1, 0.9]}}, "backward": {"rev-vdW-DF2_zero_point_change_to_the_top_eV": 0.0, "rev-vdW-DF2_prefactor_over_the_top_at_300_°C_per_s": "6.9e+12", "log10_rate_constant_per_s": {"rev-vdW-DF2": [1.6, 3.6, 5.0], "r²SCAN+rVV10": [0.7, 2.9, 4.4], "optB88-vdW": [1.5, 3.5, 5.0], "RPBE": [1.9, 3.9, 5.2], "range": [1.2, 1.0, 0.8], "range_without_RPBE": [0.9, 0.7, 0.6]}}, "from_the_gas": {"about": "Of an ideal gas that is trapped at every collision, and then either leaves or takes this step, on 15 sites a nm².", "collisions_per_site_and_s_at_10_Pa": [9000.0, 8200.0, 7600.0], "log10_chance_per_collision": {"rev-vdW-DF2": [0.0, 0.0, 0.0], "r²SCAN+rVV10": [0.0, 0.0, 0.0], "optB88-vdW": [0.0, 0.0, 0.0], "RPBE": [0.0, 0.0, 0.0], "range": [0.0, 0.0, 0.0], "range_without_RPBE": [0.0, 0.0, 0.0]}}}, "in_rev-vdW-DF2": {"apart": {"MeCpH*": "C to 1 Ir (×4)", "(MeCp)*": "C to 1 Ir (×5)", "H*": "H to 2 Ir"}, "along_the_path": {"before": {"eV_against_the_top_on_the_structures_mesh": -0.11, "parting_C12–H14_Å": 1.17, "bonded": "C to 1 Ir (×4); H to 1 Ir"}, "top": {"eV_against_the_top_on_the_structures_mesh": 0.0, "parting_C12–H14_Å": 1.44, "bonded": "C to 1 Ir (×5); H to 1 Ir"}, "after": {"eV_against_the_top_on_the_structures_mesh": -0.9, "parting_C12–H14_Å": 2.5, "bonded": "C to 1 Ir (×5); H to 2 Ir"}}, "at_the_top": {"bonds_to_the_slab_Å": {"C5–Ir(s)": [2.14], "C6–Ir(s)": [2.25], "C8–Ir(s)": [2.24], "C10–Ir(s)": [2.13], "C12–Ir(s)": [2.32], "H14–Ir(s)": [1.65]}, "own_bonds_Å": {"C1–C5": 1.52, "C5–C6": 1.49, "C6–C8": 1.43, "C8–C10": 1.48, "C5–C12": 1.53, "C10–C12": 1.52}, "bader_charge_e": -0.05, "bader_charges_e": {"C1": 0.03, "C5": -0.06, "C6": -0.09, "C8": -0.09, "C10": -0.09, "C12": -0.09}, "work_function_eV": {"clean": 5.81, "with_it": 4.69}, "d_band_centre_of_the_bonded_atoms_when_clean_eV": -2.02, "largest_move_of_a_slab_atom_Å": 0.13, "wavenumbers_cm-1": "716i 79 117 130 210 253 282 337 376 416 439 568 624 707 731 796 809 857 902 928 934 992 1012 1043 1094 1124 1162 1191 1241 1295 1338 1353 1422 1427 2011 2893 2897 2975 3015 3019 3086 3099", "structure_Å": "C1 0.00 0.00 3.04; H2 -0.98 -0.47 2.86; H3 -0.12 1.09 2.92; H4 0.30 -0.21 4.09; C5 1.05 -0.54 2.09; C6 2.40 0.07 2.13; H7 2.54 1.08 2.53; C8 3.42 -0.93 2.14; H9 4.42 -0.78 2.55; C10 2.81 -2.28 2.05; H11 3.23 -3.07 2.68; C12 1.32 -2.04 2.18; H13 0.93 -2.45 3.13; H14 0.34 -2.98 1.71; Ir(s) 0.63 -0.03 0.05; Ir(s) 3.40 0.01 0.11; Ir(s) 3.36 -2.76 0.05; Ir(s) 0.61 -2.78 0.09"}}, "notes": ["No barrier was sought between the gas and its adsorbed state."], "run_times": ["a search for a fragment's poses with the learned potential PET-MAD (94 atoms): 916 s on 16 vCPUs (AMD EPYC).", "a search for a step's saddles with the learned potential PET-MAD (94 atoms): 1,661 s on 16 vCPUs (Intel Xeon).", "rev-vdW-DF2 search for a saddle and its ends in our DFT code, with the learned potential PET-MAD choosing the steps, 2 runs (94 atoms): 1,055 to 1,179 s each on 16 vCPUs (AMD EPYC, Intel Xeon).", "rev-vdW-DF2 relaxation of a slab in our DFT code (80 atoms): 58 s on 16 vCPUs (Intel Xeon).", "rev-vdW-DF2 single point on a slab in our DFT code, with a search for lower electronic states, 3 runs (80 to 94 atoms): 29 to 871 s each on 16 vCPUs (AMD EPYC, Intel Xeon).", "r²SCAN+rVV10 single point on a slab in our DFT code, with a search for lower electronic states, 2 runs (80 to 94 atoms): 193 to 904 s each on 16 vCPUs (AMD EPYC, Intel Xeon).", "optB88-vdW single point on a slab in our DFT code, with a search for lower electronic states, 2 runs (80 to 94 atoms): 49 to 148 s each on 16 vCPUs (AMD EPYC, Intel Xeon).", "RPBE single point on a slab in our DFT code, with a search for lower electronic states, 2 runs (80 to 94 atoms): 56 to 122 s each on 16 vCPUs (AMD EPYC, Intel Xeon).", "searches for saddles and their ends with a learned potential, and not DFT (94 atoms): 29 s on one shared H100.", "rev-vdW-DF2 force constants of an adsorbate by finite differences in our DFT code, 3 runs (94 atoms): 653 to 1,381 s each on 16 vCPUs (AMD EPYC, Intel Xeon)."]}